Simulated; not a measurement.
{"formula": "Ba2ZnRhO6", "space_group": "Fm-3m", "property": "band gap and magnetic moments under pressure", "method": {"name": "r²SCAN, from cells of slightly less and more volume with the shape and atoms relaxed, at 0 K", "program": "dft", "known_error": "In our tests of r²SCAN on nine mostly stiff crystals without moments, the gap's dE/d ln V was on average 1.0 eV from the measured one and its dE/dP 7 meV per GPa, though a soft crystal's error per GPa can be many times that, and those tests say nothing of a magnet's slopes."}, "notes": ["The remaining notes are on the crystal's structure and ground state.", "r²SCAN can choose the wrong magnetic order, or give one to a crystal that really has none."], "caution": "The crystal's structure or ground state is in some doubt; see the notes after the results.", "values": {"gap_slope_with_pressure_meV_per_GPa": 10.5, "gap_slope_with_log_volume_eV": -1.44, "least_direct_gap_slope_with_log_volume_eV": -1.44, "log_moment_slope_with_log_volume": 0.17, "hydrostatic_bulk_modulus_GPa": 137}, "structure": {"cell": {"a": 8.07}, "sites": [["Ba", "8c", 0.25, 0.25, 0.25], ["Zn", "4a", 0, 0, 0], ["Rh", "4b", 0.5, 0.5, 0.5], ["O", "24e", 0.2595, 0, 0]], "relaxed_in": "r²SCAN", "starting_structure": "a calculated one from the Alexandria database"}, "ground_state": {"method": "r²SCAN", "program": "dft", "energy_above_hull_meV_per_atom": 0, "band_gap_eV": 0.49, "magnetic_order": "antiferromagnetic"}, "notes_on_the_results": {"notes": ["With 2% less and more volume (steps of 0.02 in ln V), and the shape and atoms relaxed, in the same magnetic order, the pressure changes by +2.87 and −2.61 GPa, which is a bulk modulus of 137 GPa.", "The r²SCAN gap changes by +30 meV when squeezed and by −28 meV when stretched, so dE/d ln V is −1.44 eV and dE/dP is 10.5 meV per GPa.", "The gap stays direct, so the least direct gap has nearly the same slope.", "The integral of the spin density's size, which is 0.30 μB per atom, changes by −0.35% when squeezed and by +0.34% when stretched, so d ln m/d ln V is 0.17.", "The remaining notes are on the crystal's structure and ground state.", "Without a U, the gap in r²SCAN of a compound with moments on an open d shell can be several times too narrow.", "The ground state leaves out spin–orbit coupling, which is strong on Rh, and can change or remove the moments, and with them the order and any gap."]}, "run_times": {"this_property": ["r²SCAN relaxation in a fixed cell, 5 runs (20 atoms, 150 k-points, spin-polarised): from 12 s (1 step) to 18 s (3 steps) on 16 vCPUs (AMD EPYC), summing to 77 s.", "r²SCAN single point with band energies, 3 runs (20 atoms, 150 k-points, spin-polarised): from 13 s to 15 s (both of those: bands at 27 k-points) on 16 vCPUs, summing to 42 s.", "Together these used 32 vCPU-minutes."]}}